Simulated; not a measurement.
{"formula": "Sr2PtSn3", "space_group": "Fmmm", "property": "relaxed structure and formation energy", "method": {"name": "r²SCAN", "program": "dft", "known_error": "On alloys and other crystals with few anions or none in our tests, it missed measured formation enthalpies by 0.05 eV per atom and volumes by 1.5% on average. Its competing phases and elements may have used any of our builds. Put on one zero, their energies agreed within 0.13 meV per atom in nine of ten, but about one magnetic run in fifty ended in another state."}, "notes": ["The values with spin–orbit coupling rest on a further run, with no atom moved. All the others leave it out.", "The hull is built from a list of measured and predicted phases of these elements, in the same method. Most of those were relaxed by a learned potential and then loosely by DFT, which in a few left the potential's cell as it was.", "In our tests the cohesive energies of 22 transition metals missed by 0.4 eV per atom on average, and a compound carries its elements' errors in proportion.", "The states at the Fermi level are averaged over about 0.1 eV.", "A label such as Sr1 counts that element's sites, in the structure's order.", "The formation energy is relative to fcc Sr (ferromagnetic in r²SCAN, unlike the real metal; the moments lower that metal by about 8 meV per Sr atom), fcc Pt and grey Sn.", "Our list of phases has no other structure of this formula, so none was compared.", "r²SCAN puts grey tin, the reference for Sn, about 0.1 eV per atom too far below white tin, the metal (against the real difference in Mehl et al., arXiv:2010.07168). So a metal's formation energy can be about 0.1 eV too high for each Sn atom, as our fit to measured intermetallics also finds, with a wide scatter. That changes its energy above the hull only where elemental Sn is a competing phase."], "values": {"formation_energy_eV_per_atom": -0.75, "energy_above_hull_meV_per_atom": 53, "cohesive_energy_eV_per_atom": 3.93, "band_gap_eV": 0.0, "states_at_fermi_level_per_eV_per_atom": 0.4, "unenhanced_sommerfeld_coefficient_mJ_per_K2_per_mol_of_atoms": 0.94, "density_g_per_cm3": 6.71, "volume_Å3_per_atom": 29.98, "magnetic_order": "none", "formation_energy_with_spin_orbit_eV_per_atom": -0.74, "band_gap_with_spin_orbit_eV": 0.0, "states_at_fermi_level_with_spin_orbit_per_eV_per_atom": 0.4, "dimensions_of_bonding": 3, "is_polar": false, "nearest_neighbours_Å": {"Pt–Sn": 2.59, "Sr–Sn": 3.53}, "neighbours": {"Sr1": "8 Sn at 3.55 Å and 4 Pt at 3.60 Å", "Sr2": "10 Sn (4 at 3.53, 4 at 3.71 and 2 at 3.72 Å) and 2 Pt at 3.54 Å", "Pt": "3 Sn (1 at 2.59 and 2 at 2.60 Å) and 6 Sr (2 at 3.54 and 4 at 3.60 Å)", "Sn1": "1 Pt at 2.59 Å, 2 Sn at 2.82 Å and 6 Sr (4 at 3.55 and 2 at 3.72 Å)", "Sn2": "1 Pt at 2.60 Å, 2 Sn at 2.82 Å and 6 Sr (2 at 3.53, 2 at 3.55 and 2 at 3.71 Å)"}, "lowest_mixture_of_other_formulas": [{"formula": "SrPtSn2", "space_group": "Cmcm", "share_of_atoms": 0.667, "formation_energy_eV_per_atom": -0.806, "structure_is_by_analogy": true}, {"formula": "SrSn", "space_group": "Cmcm", "share_of_atoms": 0.333, "formation_energy_eV_per_atom": -0.795, "structure_is_from": "the Materials Project"}], "energy_above_that_mixture_meV_per_atom": 53}, "structure": {"cell": {"a": 9.388, "b": 9.448, "c": 16.224}, "sites": [["Sr", "8f", 0.25, 0.25, 0.25], ["Sr", "8h", 0, 0.2443, 0], ["Pt", "8i", 0, 0, 0.1658], ["Sn", "8i", 0, 0, 0.3255], ["Sn", "16n", 0.241, 0, 0.087]], "relaxed_in": "r²SCAN", "before_relaxation": {"source": "a guess, made by putting other elements into a known structure and scaling its cell", "space_group": "Fmmm", "cell": {"a": 9.017, "b": 10.306, "c": 15.644}, "sites": [["Sr", "8f", 0.25, 0.25, 0.25], ["Sr", "8h", 0, 0.2482, 0], ["Pt", "8i", 0, 0, 0.1673], ["Sn", "8i", 0, 0, 0.331], ["Sn", "16n", 0.2459, 0, 0.0846]]}}, "notes_on_the_results": {"notes": ["DFT reaches this structure both by itself and after a learned potential has taken the relaxation's first steps. No distortion of lower symmetry was looked for, except any that an order of spins or orbitals brings, so the crystal may be unstable against one.", "No moments survive from a start with parallel spins."]}, "run_times": {"relaxation_and_ground_state": ["The learned potential PET-MAD, first guess at the structure, which DFT may not use (12 atoms): 15 s on 4 vCPUs (AMD EPYC).", "r²SCAN single point, 3 runs (12 atoms): from 21 s (128 k-points, light settings) to 27 s (32 k-points, spin-polarised) on 4 vCPUs (Intel Xeon), summing to 74 s.", "r²SCAN single point, 2 runs (12 atoms): 6 s (128 k-points, spin-polarised, light settings) and 28 s (243 k-points) on 16 vCPUs.", "r²SCAN relaxation (12 atoms, 128 k-points, 5 steps): 15 s on 16 vCPUs (Intel Xeon).", "r²SCAN relaxation, 2 runs (12 atoms, 45 k-points): 18 s (2 steps) and 34 s (6 steps) on 4 vCPUs (Intel Xeon).", "r²SCAN single point with band energies (12 atoms, 147 k-points, bands at 110 k-points): 48 s on 16 vCPUs (Intel Xeon).", "r²SCAN single point with density of states (12 atoms, 54 k-points, 432-point k-mesh for the density of states): 13 s on 16 vCPUs (Intel Xeon).", "r²SCAN+SOC single point with density of states (12 atoms, 54 k-points, 432-point k-mesh for the density of states): 44 s on 16 vCPUs (Intel Xeon).", "Together these used 50 vCPU-minutes."]}}